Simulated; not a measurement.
{"material": "P3₁21 GeO₂(10-10) on Fm-3m Ag(111)", "what": "A dielectric film's permittivity, and the inverse capacitance of its ideal interface, calculated in r²SCAN+rVV10", "check_against_measurements": "The interface capacitance from this method failed its check against measurements, so it is only an ideal, abrupt interface's and shouldn't be taken for a real device's. On six measured capacitors it did worse than guessing, being about 60 m²/F too low for two of amorphous Al₂O₃, for which sapphire stood in, and from 7 too low to 9 too high for the others. The permittivities were far better than guessing, but also missed the bars that were set beforehand: the static one through a few crystals with soft modes, and the electronic one narrowly.", "cell": {"method": "Both lattices are from r²SCAN+rVV10 in VASP, and the electrode is strained to fit the film. This is the pair's smallest fit, whose faces needn't be those that would grow. The learned potential PET-MAD, with D3's dispersion, relaxed 32 placings and chose the endings and how the two lie. r²SCAN+rVV10 in our DFT code then relaxed the stack to 0.01 eV/Å, within any symmetry that it nearly had, and with the electrode's last 3 Å held where that potential left it. The DFT runs have no spin. It wasn't searched for unstable modes, and nothing tests whether the two would react.", "film": {"bulk_lattice_lengths_A": [4.927, 4.927, 5.651], "atoms": 45, "thickness_between_outer_atoms_A": 19.9, "plane_at_the_interface_before_relaxing": "2 O"}, "electrode": {"bulk_lattice_lengths_A": [4.083, 4.083, 4.083], "atoms": 20, "thickness_between_outer_atoms_A": 9.6, "plane_at_the_interface_before_relaxing": "4 Ag", "strain_in_the_plane": "−1.5% and −2.1%"}, "shortest_distance_across": "2.26 Å, from the electrode's Ag to the film's O"}, "definitions": "The permittivity is along the film's normal. For a film of thickness t, 1/C per area is t/(ε ε₀) plus this one interface's inverse capacitance, and a capacitor's other interface adds its own. t counts from where the film would begin if all its atoms had the density of its middle, and each Å by which that plane is moved into the film adds 11.29/ε m²/F. A negative value only means that the film acts thinner than t. The added oxide thickness is the same quantity in Å of SiO₂. The electrode's imperfect screening is included. A small part of that, the Fermi level's rise within its bands, was worked out from its levels outside the program. Here t counts from 1.17 Å above the electrode's highest atom. Our DFT code's own output counts t from the input's dielectric_boundary, midway between the two sides, and lacks that small part, so it prints another value.", "with_relaxed_ions": {"method": "r²SCAN+rVV10, on 5×5 k-points with 0.15 eV of Gaussian smearing. A charged sheet over the film draws in 3×10¹² electrons per cm², and the values come from a straight line through the potential's change in the film. The ions relax in its field, at 0 K, with the film free along its normal and in shear but clamped in its plane. Constant forces cancel those that the first relaxation left.", "program": "Our DFT code (PAW, 500 eV)", "known_error": "The permittivity was a median of 4% from measurements at room temperature, on 39 crystals, but four of the five measured above 30 came out 18 to 110% too high. The inverse capacitance failed its check, and in trials on about 40 stacks a thicker film, a tighter relaxation or an electrode's finer k-mesh moved it by up to 0.8 m²/F, but for one that then fell into another structure.", "errors_from_the_lines_bend_and_any_leak_alone": {"permittivity": 0.009, "inverse_capacitance_m2_per_F": 0.03}, "static_permittivity": 6.4, "inverse_interface_capacitance_m2_per_F": -0.8, "added_oxide_thickness_A": -0.3}, "with_frozen_ions": {"method": "r²SCAN+rVV10, on 5×5 k-points with 0.15 eV of Gaussian smearing. A charged sheet over the film draws in 3×10¹² electrons per cm², and the values come from a straight line through the potential's change in the film. The ions are frozen.", "program": "Our DFT code (PAW, 500 eV)", "known_error": "The permittivity was 5% too high on average, against 36 measured crystals. This inverse capacitance wasn't compared with measurements. A k-mesh twice as fine moved it by up to 0.3 m²/F on ten electrodes. VASP repeated it within 0.5 on five of the six stacks that had a value in both codes.", "errors_from_the_lines_bend_and_any_leak_alone": {"permittivity": 0.009, "inverse_capacitance_m2_per_F": 0.1}, "electronic_permittivity": 2.98, "inverse_interface_capacitance_m2_per_F": -2.5, "added_oxide_thickness_A": -0.9}, "bulk_crystal": {"method": "The dielectric response of the film's bulk crystal in r²SCAN+rVV10, along the film's normal, at 0 K and in a fixed cell", "program": "our DFT code", "known_error": "Against measurements, the electronic value was 5% too high on average (41 crystals). The static one was a median of 5% off (43), but up to 60% too high where a mode is soft, and over three times too high in rutile.", "pressure_at_this_lattice_GPa": -0.1, "static_permittivity": 6.02, "electronic_permittivity": 2.99}, "structure": {"about": "As relaxed above. The first 45 atoms are the film's.", "cell_in_the_plane_A": [[4.927, 0.0], [0.0, 5.651]], "symbols": "O Ge O O O Ge Ge O O O Ge O O O Ge Ge O O O Ge O O O Ge Ge O O O Ge O O O Ge Ge O O O Ge O O O Ge Ge O O Ag Ag Ag Ag Ag Ag Ag Ag Ag Ag Ag Ag Ag Ag Ag Ag Ag Ag Ag Ag", "positions_A": "3.43 0.50 37.00; 4.12 1.85 36.12; 3.95 3.33 37.02; 0.84 1.41 35.75; 1.69 4.37 35.62; 3.33 4.65 36.08; 0.88 5.62 34.71; 4.18 5.02 34.56; 3.42 2.25 34.57; 1.55 0.48 33.20; 2.62 1.88 33.08; 1.73 3.33 32.73; 3.75 1.44 31.83; 4.42 4.33 31.39; 1.15 3.84 31.16; 3.60 0.08 30.73; 1.97 5.20 30.44; 1.33 2.43 30.15; 4.22 0.59 29.18; 0.31 1.96 28.81; 4.26 3.36 28.45; 1.35 1.46 27.51; 1.97 4.33 27.13; 3.63 3.85 26.90; 1.16 0.07 26.46; 4.43 5.24 26.22; 3.82 2.45 25.86; 1.80 0.56 24.91; 2.78 1.96 24.55; 1.77 3.33 24.18; 3.81 1.48 23.22; 4.42 4.33 22.90; 1.15 3.84 22.63; 3.62 5.72 22.21; 1.96 5.25 21.99; 1.30 2.48 21.54; 4.27 0.52 20.66; 0.23 1.98 20.27; 4.02 3.28 20.00; 1.15 1.65 18.82; 1.79 4.52 18.87; 3.39 3.92 18.51; 1.08 0.15 17.87; 4.26 5.33 17.85; 3.39 2.84 17.13; 2.71 1.47 6.00; 4.35 1.47 8.40; 3.50 2.89 10.77; 2.66 1.49 13.15; 4.30 1.45 15.59; 2.71 4.30 6.00; 4.35 4.29 8.40; 3.49 0.06 10.75; 2.63 4.31 13.14; 4.27 4.32 15.47; 0.24 2.89 6.00; 1.88 2.88 8.40; 1.02 4.30 10.77; 0.20 2.89 13.18; 1.76 2.90 15.57; 0.24 0.06 6.00; 1.88 0.06 8.40; 1.03 1.47 10.78; 0.15 0.07 13.14; 1.81 0.09 15.45"}, "run_times": ["structure search with the learned potential PET-MAD and D3 (65 atoms): 225 s on 16 vCPUs (AMD EPYC).", "r²SCAN+rVV10 relaxation of the stack in our DFT code (65 atoms): 590 s on 16 vCPUs (Intel Xeon).", "r²SCAN+rVV10 gating of the stack with frozen ions in our DFT code (65 atoms): 714 s on 16 vCPUs (Intel Xeon).", "r²SCAN+rVV10 gating of the stack with relaxed ions in our DFT code (65 atoms): 1,458 s on 16 vCPUs (AMD EPYC).", "r²SCAN+rVV10 dielectric response of the bulk crystal in our DFT code (9 atoms): 50 s on 16 vCPUs (AMD EPYC)."]}